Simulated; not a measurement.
{"formula": "CaLa2CoO6", "space_group": "P2_1/c", "property": "a calculation that gave no result", "of": {"calculation": "magnetocrystalline anisotropy", "settings": {"functional": "r2SCAN", "self-consistent": false}}, "method": {"name": "magnetocrystalline anisotropy, for the crystal as relaxed in r²SCAN+U (U = 2.3 eV on Co)", "program": "dft"}, "notes": ["The remaining notes are on the crystal's structure and ground state.", "In our tests on oxides, the gap in r²SCAN with a U missed measured ones by 0.5 eV on average, and was about as often too wide as too narrow.", "r²SCAN+U can choose the wrong magnetic order, or give one to a crystal that really has none."], "caution": "The crystal's structure or ground state is in some doubt; see the notes after the results.", "structure": {"cell": {"a": 5.622, "b": 5.716, "c": 9.727, "beta": 124.57}, "sites": [["Ca", "2a", 0, 0, 0], ["La", "4e", 0.2626, 0.0444, 0.7504], ["Co", "2d", 0.5, 0, 0.5], ["O", "4e", 0.1824, 0.0287, 0.2733], ["O", "4e", 0.2786, 0.6882, 0.0465], ["O", "4e", 0.3678, 0.2304, 0.0521]], "relaxed_in": "r²SCAN+U (U = 2.3 eV on Co)", "starting_structure": "a calculated one from the Open Quantum Materials Database"}, "ground_state": {"method": "r²SCAN+U", "program": "dft", "energy_above_hull_meV_per_atom": 36, "magnetic_order": "ferromagnetic", "kind_of_order_is_decided_in_this_method": false}, "notes_on_the_results": {"notes": ["The anisotropy is not settled, since second variation comes out unstable, and self-consistent runs alone aren't made for an order of so low a symmetry. The finest k-mesh has 60 points, with a smearing of 0.05 eV. An unstable response may be the method's fault, or the calculated collinear order may be no minimum.", "The remaining notes are on the crystal's structure and ground state.", "The magnetic order is undecided, since the lowest states are too close to rank with confidence.", "The gap depends on the order: in r²SCAN+U and on the same k-points, another state, with opposed spins and no net moment, has a gap that is 0.06 eV wider."]}, "run_times": {"this_calculation": ["r²SCAN single point with force-theorem magnetic anisotropy, stopped by an error, 3 runs (20 atoms, 36 k-points, spin-polarised): 43 s to 1.7 min each on 16 vCPUs (AMD EPYC), summing to 3.1 min.", "r²SCAN single point (20 atoms, 36 k-points, spin-polarised): 62 s on 4 vCPUs (AMD EPYC).", "r²SCAN single point (20 atoms, 60 k-points, spin-polarised): 31 s on 16 vCPUs (AMD EPYC).", "pymatgen, Ewald sums of magnetic dipoles: 1 s on 4 vCPUs (Intel Xeon).", "Together these used 62 vCPU-minutes."]}}